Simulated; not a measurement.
{"formula": "La6Cu8P8O3", "space_group": "C222", "property": "magnetic ground state among collinear orders", "method": {"name": "r²SCAN", "program": "dft", "known_error": "On metals with no moment on V to Ni or in an f shell in our tests, it told rightly whether a magnet has a net moment or is an antiferromagnet in 4 of 7, gave moments to 7 of 18 that have no magnetic order, and made weak magnets' moments several times too large. Its competing phases and elements may have used any of our builds. Put on one zero, their energies agreed within 0.13 meV per atom in nine of ten, but about one magnetic run in fifty ended in another state."}, "notes": ["r²SCAN binds monovalent Cu in oxides too weakly against divalent Cu and the metal, by about 0.1 eV for each Cu atom in our test against measurement. So it makes Cu₂O unstable against CuO and Cu, though the real one is stable.", "r²SCAN puts Cu's and Ag's filled d levels too high, so such a compound's gap is typically 0.6 to 1.1 eV too narrow, and can close."], "values": {"magnetic_order": "none", "kind_of_order_is_decided_in_this_method": true, "net_moment_μB_per_formula_unit": 0.0}, "structure": {"cell": {"a": 5.687, "b": 26.515, "c": 5.687}, "sites": [["La", "4k", 0.25, 0.25, 0.2501], ["La", "8l", 0.2336, 0.4486, 0.7663], ["Cu", "4g", 0, 0.1553, 0], ["Cu", "4g", 0, 0.3446, 0], ["Cu", "4h", 0, 0.1566, 0.5], ["Cu", "4h", 0, 0.3446, 0.5], ["P", "8l", 0.246, 0.1088, 0.2541], ["P", "8l", 0.2498, 0.2932, 0.7507], ["O", "2a", 0, 0, 0], ["O", "2b", 0, 0.5, 0], ["O", "2c", 0.5, 0, 0.5]], "relaxed_in": "r²SCAN", "starting_structure": "a guess, made by putting other elements into another crystal's structure, and relaxing or resizing it with learned potentials"}, "ground_state": {"method": "r²SCAN", "program": "dft", "energy_above_hull_meV_per_atom": 22}, "notes_on_the_results": {"notes": ["No lower state came from starting with parallel spins."]}}